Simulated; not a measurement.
{"formula": "Eu3PaO6", "space_group": "R-3", "property": "relaxed structure and formation energy", "method": {"name": "r²SCAN", "program": "dft", "known_error": "On compounds of Pa to Cm in our tests, with or without rVV10, it missed over 50 measured formation enthalpies by 0.07 to 0.08 eV per atom and 147 volumes by 2.2% on average. Its competing phases and elements may have used any of our builds. Put on one zero, their energies agreed within 0.13 meV per atom in nine of ten, but about one magnetic run in fifty ended in another state."}, "notes": ["A learned potential took the relaxation's first steps, and DFT finished it. No distortion of lower symmetry was looked for, except any that an order of spins or orbitals brings, so the crystal may be unstable against one.", "The values with spin–orbit coupling rest on a further run, with no atom moved and the spins started along c. All the others leave it out. With Pa to Cm we haven't tested the coupling's effect on the formation energy against measurement, and it can differ much between functionals and between programs.", "The hull is built from a list of measured and predicted phases of these elements, in the same method. Most of those were relaxed by a learned potential and then loosely by DFT, which in a few left the potential's cell as it was.", "In our tests the cohesive energies of Th to Cm missed by up to 1 eV per atom.", "A label such as Pa1 counts that element's sites, in the structure's order.", "Our list of phases has no other structure of this formula, so none was compared.", "Few compounds of Pa have been made, so a missing competing phase is likelier than usual.", "r²SCAN can make the volume of a compound of divalent Eu 5% too small.", "Protactinium has no stable isotope, so this crystal is radioactive.", "r²SCAN can choose the wrong magnetic order in a metal."], "caution": "Some of these results are doubtful; see the notes after them.", "values": {"formation_energy_eV_per_atom": -3.543, "energy_above_hull_meV_per_atom": 0, "cohesive_energy_eV_per_atom": 6.54, "band_gap_eV": 0.0, "states_at_fermi_level_per_eV_per_atom": 1.15, "unenhanced_sommerfeld_coefficient_mJ_per_K2_per_mol_of_atoms": 2.7, "density_g_per_cm3": 7.64, "volume_Å3_per_atom": 17.02, "magnetic_order": "ferromagnetic", "kind_of_order_is_decided_in_this_method": true, "net_moment_μB_per_formula_unit": 20.0, "formation_energy_with_spin_orbit_eV_per_atom": -3.565, "band_gap_with_spin_orbit_eV": 0.0, "states_at_fermi_level_with_spin_orbit_per_eV_per_atom": 1.23, "dimensions_of_bonding": 3, "is_polar": false, "nearest_neighbours_Å": {"Pa–O": 2.19, "Eu–O": 2.37}, "neighbours": {"Eu": "6 O at 2.37 to 2.56 Å", "Pa1": "6 O at 2.19 Å [PaO₆ octahedron, angles 84 to 96°]", "Pa2": "6 O at 2.20 Å [PaO₆ octahedron, angles 83 to 97°]", "O1": "1 Pa at 2.19 Å and 3 Eu (1 at 2.38, 1 at 2.47 and 1 at 2.48 Å)", "O2": "1 Pa at 2.20 Å and 3 Eu (1 at 2.37, 1 at 2.46 and 1 at 2.56 Å)"}, "shortest_distances_of_other_pairs_Å": {"Eu–Pa": 3.54, "Eu–Eu": 3.64}, "lowest_mixture_of_other_formulas": [{"formula": "Eu4Pa3O12", "space_group": "P1", "share_of_atoms": 0.633, "formation_energy_eV_per_atom": -3.707, "structure_is_by_analogy": true}, {"formula": "Eu6O7", "space_group": "C2/m", "share_of_atoms": 0.289, "formation_energy_eV_per_atom": -3.15, "structure_is_from": "our own calculations"}, {"formula": "Eu3O4", "space_group": "Pnma", "share_of_atoms": 0.078, "formation_energy_eV_per_atom": -3.175, "structure_is_from": "the Materials Project"}], "energy_above_that_mixture_meV_per_atom": -38}, "structure": {"cell": {"a": 10.001, "c": 11.79}, "sites": [["Eu", "18f", 0.0366, 0.2664, 0.2121], ["Pa", "3a", 0, 0, 0], ["Pa", "3b", 0, 0, 0.5], ["O", "18f", 0.0256, 0.1804, 0.8823], ["O", "18f", 0.03, 0.2038, 0.407]], "relaxed_in": "r²SCAN", "before_relaxation": {"source": "a guess, made by putting other elements into another crystal's structure, and relaxing or resizing it with learned potentials", "space_group": "R-3", "cell": {"a": 9.984, "c": 11.809}, "sites": [["Eu", "18f", 0.0366, 0.2661, 0.2125], ["Pa", "3a", 0, 0, 0], ["Pa", "3b", 0, 0, 0.5], ["O", "18f", 0.0252, 0.1803, 0.8823], ["O", "18f", 0.0299, 0.2038, 0.407]]}}, "notes_on_the_results": {"notes": ["The states at the Fermi level are averaged over about 0.1 eV. Its bands overlap so little that this average may be what gives it most of them, so they and the Sommerfeld coefficient are only rough.", "Through its 6 O, Eu shares edges with 4 Eu and 2 Pa, and corners with 4 Eu (Eu–O–Eu 118 to 122°) and 2 Pa. Through its 6 O, each Pa shares edges with 6 Eu, and corners with 6 Eu.", "The formation energy is relative to distorted bcc Eu (antiferromagnetic in r²SCAN), tetragonal Pa and O₂ molecules.", "The relaxed crystal is itself among the listed phases, one built by analogy with a form of Ca₃UO₆.", "Any gap is under 0.05 eV, as the valence and conduction bands touch or nearly do. r²SCAN puts europium's filled 4f states too high, which often closes a gap, and then makes its magnetic order unreliable. In that functional the crystal's electrons nearly fill whole bands, so the real one may well be a semiconductor."]}, "run_times": {"relaxation_and_ground_state": ["The learned potential PET-OMat, first guess at the structure, which DFT may not use (20 atoms): 14 s on 4 vCPUs (AMD EPYC).", "r²SCAN single point (20 atoms, 32 k-points, spin-polarised): 37 s on 4 vCPUs (Intel Xeon).", "r²SCAN single point, 13 runs (spin-polarised): from 9 s (20 atoms, 128 k-points, light settings) to 4.0 min (20 atoms, 250 k-points) on 16 vCPUs, summing to 14 min.", "r²SCAN relaxation (20 atoms, 128 k-points, spin-polarised, 5 steps): 47 s on 16 vCPUs (Intel Xeon).", "r²SCAN single point with band energies, 2 runs (20 atoms, 250 k-points, spin-polarised): 45 s (bands at 3 k-points) and 75 s (bands at 112 k-points) on 16 vCPUs (Intel Xeon).", "r²SCAN single point with density of states (20 atoms, 54 k-points, 432-point k-mesh for the density of states, spin-polarised): 19 s on 16 vCPUs (AMD EPYC).", "r²SCAN+SOC single point with density of states (20 atoms, 54 k-points, 432-point k-mesh for the density of states): 1.9 min on 16 vCPUs (Intel Xeon).", "Together these used 5.2 vCPU-hours."]}}